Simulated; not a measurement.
{"formula": "ZrMoAl", "space_group": "Imma", "property": "Bader charges", "method": {"name": "r²SCAN, with Bader's analysis of the density", "program": "our DFT code", "known_error": "In our tests on over 100 crystals, our DFT code's and VASP's mean charges of an element differed by 0.01 e in the median, and by about 0.3 e at most, in perchlorates, where our DFT code's match a calculation with all the electrons."}, "notes": ["A Bader charge is not an oxidation state: in a salt it's usually smaller, and in an alloy it also counts how the atoms share the space.", "Our own script averages the atoms' charges, and gives any maximum of the density on a bond between two like atoms of a non-metal or metalloid to those atoms.", "Electrons between the atoms, as in an electride, count as an atom's unless the density has a maximum there."], "caution": "The crystal's structure or ground state is in some doubt; see the notes after the results.", "structure": {"cell": {"a": 5.252, "b": 5.39, "c": 7.584}, "sites": [["Zr", "4e", 0, 0.25, 0.6184], ["Mo", "4c", 0.25, 0.25, 0.25], ["Al", "4a", 0, 0, 0]], "relaxed_in": "r²SCAN", "starting_structure": "a calculated one from the Alexandria database"}, "values": {"mean_charges_e": {"Zr": 1.26, "Mo": -1.52, "Al": 0.26}, "mean_basin_volumes_Å3": {"Zr": 15.9, "Mo": 23.8, "Al": 13.9}}, "ground_state": {"method": "r²SCAN", "program": "our DFT code", "energy_above_hull_meV_per_atom": 28, "magnetic_order": "none"}, "notes_on_the_results": {"notes": ["The remaining notes are on the crystal's structure and ground state.", "Another structure of this formula, one from the Materials Project in space group Amm2, lies 6 meV per atom below the crystal."]}, "run_times": {"this_property": ["Our DFT code, r²SCAN single point with Bader charges (6 atoms, 10×10×10 k-mesh): 30 s on 4 vCPUs (AMD EPYC)."]}}